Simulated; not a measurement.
{"series": "Loss of an alkene from NHtBu in Ga(NHtBu)Z2, in the gas", "what_changes": "the ligand Z, which stays", "about": "These values are gathered from the members' own records, and the series may have further members that aren't given here. A pair of members is compared in the methods that have both. The methods disagree on it if two put it in opposite orders, each by more than any stated margin, and it's otherwise too close to tell if one is within that margin. Signs are counted likewise. A percentage is null where the mean size is within the margin. Agreement between methods doesn't show that they're right.", "quantities": [{"quantity": "the reaction's enthalpy at 298 K, in kJ/mol", "methods_and_checks": ["Single points, in Gaussian bases, on PBE0-D3(BJ) structures, with shared vibrational and spin–orbit terms. CCSD(T) is in a triple-zeta basis, with MP2's correction to quadruple zeta. A member may never have been made. The check that follows covers only the members that are marked as within it. On 16 measured enthalpies of reductive elimination (of H2, CH4, SiH4 or a halogen, mostly from groups 13 and 14), ωB97M-V is off by a mean of 11 kJ/mol (3.7%), and passes the marks that were set beforehand."], "members": [{"member": "GaH2(NHtBu) (Z = H)", "ωB97M-V": 60.5, "PBE0-D3(BJ)": 67.1, "r²SCAN-D4": 61.4, "ωB97M(2)": 64.9, "CCSD(T)": 63.0}, {"member": "GaMe2(NHtBu) (Z = Me)", "ωB97M-V": 59.3, "PBE0-D3(BJ)": 65.0, "r²SCAN-D4": 59.3, "ωB97M(2)": 63.3, "CCSD(T)": 61.3}, {"member": "GaCl2(NHtBu) (Z = Cl)", "ωB97M-V": 63.8, "PBE0-D3(BJ)": 70.1, "r²SCAN-D4": 63.0, "ωB97M(2)": 67.9, "CCSD(T)": 65.2}, {"member": "Ga(NHtBu)3 (Z = NHtBu, tert-butylamido)", "ωB97M-V": 62.0, "PBE0-D3(BJ)": 67.5, "r²SCAN-D4": 60.2, "ωB97M(2)": 64.9, "CCSD(T)": 61.9}], "agreement": {"margin": 4.0, "all methods": {"on_each_member's_sign": {"agree": 4, "disagree": 0}, "on_each_pair's_order": {"agree": 0, "disagree": 0, "too_close_to_tell": 6}}, "PBE0-D3(BJ) against ωB97M-V": {"on_each_member's_sign": {"agree": 4, "disagree": 0}, "on_each_pair's_order": {"agree": 1, "disagree": 0, "too_close_to_tell": 5}, "mean_difference": 6.02, "mean_absolute_difference_as_percent_of_the_mean_size": 9.8, "mean_absolute_difference_in_changes_between_members_as_percent_of_their_mean_size": null}, "r²SCAN-D4 against ωB97M-V": {"on_each_member's_sign": {"agree": 4, "disagree": 0}, "on_each_pair's_order": {"agree": 0, "disagree": 0, "too_close_to_tell": 6}, "mean_difference": -0.425, "mean_absolute_difference_as_percent_of_the_mean_size": 1.4, "mean_absolute_difference_in_changes_between_members_as_percent_of_their_mean_size": null}, "ωB97M(2) against ωB97M-V": {"on_each_member's_sign": {"agree": 4, "disagree": 0}, "on_each_pair's_order": {"agree": 1, "disagree": 0, "too_close_to_tell": 5}, "mean_difference": 3.85, "mean_absolute_difference_as_percent_of_the_mean_size": 6.3, "mean_absolute_difference_in_changes_between_members_as_percent_of_their_mean_size": null}, "CCSD(T) against ωB97M-V": {"on_each_member's_sign": {"agree": 4, "disagree": 0}, "on_each_pair's_order": {"agree": 0, "disagree": 0, "too_close_to_tell": 6}, "mean_difference": 1.45, "mean_absolute_difference_as_percent_of_the_mean_size": 2.4, "mean_absolute_difference_in_changes_between_members_as_percent_of_their_mean_size": null}}}, {"quantity": "the saddle point's enthalpy over the separate reactants at 298 K, in kJ/mol", "methods_and_checks": ["Single points, in Gaussian bases, on PBE0-D3(BJ) structures, with shared vibrational and spin–orbit terms. CCSD(T) is in a triple-zeta basis, with MP2's correction to quadruple zeta. A member may never have been made. The check that follows covers only the members that are marked as within it. A check on 9 measured activation energies (of β-hydride elimination from alkyls of B, Al and Ga, and of the decay of SiH4, Si2H6 and GeH4) missed its marks, as only 5 gave a saddle in PBE0. With ωB97M-V added for such saddles, 9 of the same cases give one, and ωB97M-V is off by a mean of 10 kJ/mol (6.3%), and most on Si2H6, whose saddle lies under its products. Its changes between like molecules are 83% off, and too few are clear for a verdict."], "members": [{"member": "GaH2(NHtBu) (Z = H)", "ωB97M-V": 307.4, "PBE0-D3(BJ)": 293.9, "r²SCAN-D4": 288.6, "ωB97M(2)": 312.7, "CCSD(T)": 310.7}, {"member": "GaMe2(NHtBu) (Z = Me)", "ωB97M-V": 291.4, "PBE0-D3(BJ)": 281.2, "r²SCAN-D4": 278.3, "ωB97M(2)": 297.1, "CCSD(T)": 296.4}, {"member": "GaCl2(NHtBu) (Z = Cl)", "ωB97M-V": 291.3, "PBE0-D3(BJ)": 277.8, "r²SCAN-D4": 257.5, "ωB97M(2)": 294.0, "CCSD(T)": 295.9}, {"member": "Ga(NHtBu)3 (Z = NHtBu, tert-butylamido)", "ωB97M-V": 270.7, "PBE0-D3(BJ)": 263.4, "r²SCAN-D4": 258.9, "ωB97M(2)": 274.9, "CCSD(T)": 274.3}], "agreement": {"margin": 4.0, "all methods": {"on_each_member's_sign": {"agree": 4, "disagree": 0}, "on_each_pair's_order": {"agree": 4, "disagree": 0, "too_close_to_tell": 2}}, "PBE0-D3(BJ) against ωB97M-V": {"on_each_member's_sign": {"agree": 4, "disagree": 0}, "on_each_pair's_order": {"agree": 5, "disagree": 0, "too_close_to_tell": 1}, "mean_difference": -11.1, "mean_absolute_difference_as_percent_of_the_mean_size": 3.8, "mean_absolute_difference_in_changes_between_members_as_percent_of_their_mean_size": 19.9}, "r²SCAN-D4 against ωB97M-V": {"on_each_member's_sign": {"agree": 4, "disagree": 0}, "on_each_pair's_order": {"agree": 4, "disagree": 0, "too_close_to_tell": 2}, "mean_difference": -19.4, "mean_absolute_difference_as_percent_of_the_mean_size": 6.7, "mean_absolute_difference_in_changes_between_members_as_percent_of_their_mean_size": 65.1}, "ωB97M(2) against ωB97M-V": {"on_each_member's_sign": {"agree": 4, "disagree": 0}, "on_each_pair's_order": {"agree": 5, "disagree": 0, "too_close_to_tell": 1}, "mean_difference": 4.48, "mean_absolute_difference_as_percent_of_the_mean_size": 1.5, "mean_absolute_difference_in_changes_between_members_as_percent_of_their_mean_size": 9.2}, "CCSD(T) against ωB97M-V": {"on_each_member's_sign": {"agree": 4, "disagree": 0}, "on_each_pair's_order": {"agree": 5, "disagree": 0, "too_close_to_tell": 1}, "mean_difference": 4.12, "mean_absolute_difference_as_percent_of_the_mean_size": 1.4, "mean_absolute_difference_in_changes_between_members_as_percent_of_their_mean_size": 5.5}}}]}